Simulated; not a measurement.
{"material": "amorphous Al₅₈P₂₄Si₁₈ oxide", "family": "silicate glasses and oxynitrides", "design": {"base": "Al", "second": "Si", "second_percent": 18, "third": "P", "third_percent": 24, "fourth": null, "fourth_percent": 0, "nitrogen": 0}, "nominal_atomic_percent": {"Al": 20.49, "O": 64.66, "P": 8.48, "Si": 6.36}, "method": "The learned potential PET-MAD-S 1.6 cooled 6 melts of about 100 atoms (starting temperature 3700 to 4200 K) at 81 to 93 K/ps, with its pressure corrected to DFT's, to 45% of their starting temperature, and then to 300 K in a few ps. r²SCAN+rVV10 then relaxed each glass's atoms and volume at 0 K. Springs kept the hot anions from pairing. So fast a quench leaves more disorder than a real glass has, and the composition may really crystallise or unmix. VASP then calculated the cells in r²SCAN+rVV10 at one k-point, without spin. A cell counts as relaxed if no force is over 0.15 eV/Å. A learned potential proposes how the ions follow a strain or a field, and directions in which it slides are pinned. That can leave one cell's modulus a fifth too high. The moduli are Voigt's averages, an upper bound. Neighbours are counted within 1.32 times the cation's usual distance to its three nearest anions, and their means are over the cations. The mean bond length averages each kind of bond's median. The formation energy is from the elements' crystals and molecules, whose runs had their own cutoff and k-meshes, with no correction. The electrons' responses are plain r²SCAN's. The spectrum is of independent electrons on a finer mesh, with the empty bands raised by HSE06's shift. Tauc's line is fitted where α is 30,000 to 200,000 per cm, and no gap is given where it ends well below the cells' lowest transitions. The index is at 633 nm, from ε∞ in a finite field, with that spectrum's dispersion.", "check_against_measurements": {"summary": "Against measurements on dense films and bulk glasses of oxides and oxynitrides, this method's mean error, and its root-mean-square error in a change, were: density 1% low and 5% (45 cases); Young's modulus 18% low and 21% (29 cases); index 1% high and 3% (34 cases); dielectric constant κ 3% low and 37% (76 cases); Tauc gap 13% low and 23% (31 cases, and 1 with no value). Over amorphous materials of all sorts, they were 1% high and 2% for 50 bond lengths, and 1% high and 13% for 53 coordination numbers. No formation energy or thermal conductivity was compared.", "properties": {"density": {"bar": "met", "least_change_taken_as_resolved": "12%"}, "Young's modulus": {"bar": "missed, with an error in a change of 21% (23% among films), against a bar of 11% and 64% for predicting no change", "least_change_taken_as_resolved": "26%"}, "refractive index": {"bar": "missed, with an error in a change of 4.1% among films, against a bar of 3.5% and 19% for predicting no change", "least_change_taken_as_resolved": "7%"}, "dielectric constant κ": {"bar": "missed, with an error in a change of 37% (45% among films), against a bar of 15% and 90% for predicting no change", "least_change_taken_as_resolved": "45%"}, "Tauc gap": {"bar": "missed, with an error in a change of 23%, against a bar of 9% and 39% for predicting no change", "least_change_taken_as_resolved": "26%"}, "mean bond length": {"bar": "missed, with an error in a change of 2.7% among films, against a bar of 2% and 22% for predicting no change", "least_change_taken_as_resolved": "4%"}, "mean coordination number": {"bar": "missed, with an error in a change of 13% (15% among films), against a bar of 10% and 69% for predicting no change", "least_change_taken_as_resolved": "17%"}}}, "density_g_per_cm3": {"mean": 2.643, "standard_error": 0.064, "cells": 6}, "youngs_modulus_gpa": {"mean": 88.245, "standard_error": 5.77, "cells": 6}, "refractive_index": {"mean": 1.539, "standard_error": 0.016, "cells": 4}, "static_dielectric_constant": {"mean": 5.153, "standard_error": 0.199, "cells": 4}, "tauc_gap_ev": {"mean": 6.661, "standard_error": 0.062, "cells": 4}, "mean_coordination": {"mean": 4.184, "standard_error": 0.034, "cells": 6}, "mean_bond_length_angstrom": {"mean": 1.693, "standard_error": 0.005, "cells": 6}, "formation_energy_ev_per_atom": {"mean": -2.944, "standard_error": 0.003, "cells": 6}, "reuss_lower_bound_on_youngs_modulus_gpa": 80.803, "neighbours": {"Al": {"O": {"number": 4.317, "median_distance_angstrom": 1.778}}, "O": {"Al": {"number": 1.369, "median_distance_angstrom": 1.778}, "P": {"number": 0.526, "median_distance_angstrom": 1.525}, "Si": {"number": 0.392, "median_distance_angstrom": 1.624}}, "P": {"O": {"number": 4.0, "median_distance_angstrom": 1.525}}, "Si": {"O": {"number": 4.0, "median_distance_angstrom": 1.624}}}, "spectrum": {"note": "Near and below the gap it includes the defect states that so fast a quench leaves.", "photon_energy_ev": [5.7, 6.2, 6.7, 7.2, 7.7, 8.2, 8.7, 9.2, 9.7], "epsilon_2": [0.006, 0.016, 0.032, 0.08, 0.157, 0.295, 0.479, 0.696, 0.938]}, "notes_on_the_results": {"remarks": ["HSE06's highest filled and lowest empty levels at Γ, which may be a defect's, lie 5.78, 5.24, 5.70, 5.54 eV apart in the cells. It puts the six levels on each side of the gap 1.13 eV further apart, on average, than r²SCAN does.", "Tauc's line is fitted to the cells' mean r²SCAN spectrum of independent electrons, raised by that much, where α is 30,000 to 200,000 cm⁻¹. α first reaches 10,000 cm⁻¹ at 6.90 eV and 100,000 cm⁻¹ at 8.60 eV.", "The cells' own indices are 1.573, 1.545, 1.496, 1.540, and those cells' mean density is 2.579 g/cm³."]}, "run_times": ["melt and quench on the learned potential PET-MAD-S 1.6 (with VASP's single points, to correct its pressure), 6 runs (96 to 102 atoms): 4,772 to 9,755 s each on 4 vCPUs (AMD EPYC, Intel Xeon).", "r²SCAN+rVV10 relaxation in VASP, 6 runs (96 to 102 atoms): 311 to 478 s each on 16 vCPUs (AMD EPYC, Intel Xeon).", "r²SCAN response to a field in VASP, 4 runs (99 to 102 atoms): 821 to 1,892 s each on 16 vCPUs (AMD EPYC).", "r²SCAN+rVV10 force constants in VASP, 4 runs (99 to 102 atoms): 552 to 767 s each on 16 vCPUs (AMD EPYC).", "r²SCAN+rVV10 elastic constants in VASP, 6 runs (96 to 102 atoms): 549 to 1,217 s each on 16 vCPUs (AMD EPYC, Intel Xeon).", "HSE06 levels in VASP, 4 runs (99 to 102 atoms): 102 to 192 s each on 16 vCPUs (AMD EPYC, Intel Xeon).", "r²SCAN optical spectrum in VASP, 4 runs (99 to 102 atoms): 486 to 675 s each on 16 vCPUs (AMD EPYC).", "r²SCAN response to a field in VASP (again, by damped steps, as the Born charges had missed their sum rule) (102 atoms): 2,333 s on 16 vCPUs (AMD EPYC)."]}